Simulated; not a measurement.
{"formula": "FeTi3(PO4)6", "space_group": "R3", "property": "magnetic ground state among collinear orders", "method": {"name": "r²SCAN+U (U = 2.5 eV on Fe and 1.4 eV on Ti)", "program": "dft", "known_error": "On oxides and halides with a U in our tests, it told rightly whether a magnet has a net moment or is an antiferromagnet in 158 of 184, missed measured ordered moments by 0.3 μB on average, and gave an order to 10 of 11 that really have none. Its competing phases and elements may have used any of our builds. Put on one zero, their energies agreed within 0.13 meV per atom in nine of ten, but about one magnetic run in fifty ended in another state."}, "notes": ["The moments are spins alone, and a site's is that within a sphere whose radius is about 0.4 of its atom's shortest bond.", "A label such as Ti3 counts that element's sites, in the structure's order.", "In our tests on oxides, the gap in r²SCAN with a U missed measured ones by 0.5 eV on average, and was about as often too wide as too narrow."], "caution": "Some of these results are doubtful; see the notes after them.", "values": {"magnetic_order": "ferromagnetic", "kind_of_order_is_decided_in_this_method": true, "net_moment_μB_per_formula_unit": 8.0, "magnetisation_T": 0.2, "site_moments_μB": {"Fe": 4.07, "Ti3": -0.05, "O1": 0.05, "O2": 0.07, "O3": 0.11, "O4": 0.26, "O5": 0.14, "O6": 0.05, "O7": 0.06, "O8": 0.25}, "list_of_orders": [{"order": "parallel spins", "energy_meV_per_magnetic_atom": 0}, {"order": "spins opposed in 1/3 of the Fe–Fe pairs at 8.56 Å and 1/6 at 8.79 Å", "energy_meV_per_magnetic_atom": 11.9}, {"order": "spins opposed in none of the Fe–Fe pairs at 8.56 Å and all at 8.79 Å", "energy_meV_per_magnetic_atom": 13.2}, {"order": "spins opposed in 2/3 of the Fe–Fe pairs at 8.56 Å and 1/3 at 8.79 Å", "energy_meV_per_magnetic_atom": 24}]}, "structure": {"cell": {"a": 8.565, "c": 21.805}, "sites": [["Fe", "3a", 0, 0, -0.0004], ["Ti", "3a", 0, 0, 0.2181], ["Ti", "3a", 0, 0, 0.4967], ["Ti", "3a", 0, 0, 0.7158], ["P", "9b", 0.0002, 0.2849, 0.1079], ["P", "9b", -0.0028, 0.7164, 0.607], ["O", "9b", 0.0023, 0.8165, 0.2682], ["O", "9b", 0.0029, 0.8181, 0.5492], ["O", "9b", 0.0598, 0.2103, 0.7641], ["O", "9b", 0.0429, 0.2079, 0.0512], ["O", "9b", 0.1756, 0.7115, 0.3299], ["O", "9b", 0.1464, 0.4819, 0.1143], ["O", "9b", 0.1552, 0.4766, 0.8318], ["O", "9b", 0.1825, 0.7351, 0.6168]], "relaxed_in": "r²SCAN+U (U = 2.5 eV on Fe and 1.4 eV on Ti)", "starting_structure": "a calculated one from the Materials Project"}, "ground_state": {"method": "r²SCAN+U", "program": "dft", "energy_above_hull_meV_per_atom": 90}, "notes_on_the_results": {"notes": ["By their coarse meshes of k-points, the list's energies can be several meV off.", "This is the lowest state found from eight collinear starts. The list's distances and energies, per Fe, are from rougher runs with fewer k-points, on the structure relaxed from parallel spins. An order that turns over less often, as with two layers up and two down, or unevenly, as with one spin in four, lies closer to parallel spins, at +11.9 meV per Fe in the rougher runs, but isn't counted as the best other state. The list leaves out further states, from +26 up.", "The Fe ions lie on a symmetry axis and, by a rough count from the net moment, may have their d level partly filled. Uniform strains that split it led to no clearly lower state, but no run started from a Jahn–Teller distortion that alternates from ion to ion. So r²SCAN+U could have missed a gap that needs such a distortion, or an order of the orbitals or charges.", "The electrons with a U may settle in several states, and this is the lowest that a search found in this cell."]}}